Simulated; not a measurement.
{"formula": "NbRhAs", "space_group": "Pnma", "property": "orbital make-up of the electronic states", "method": {"name": "r²SCAN, with Löwdin's projections of the states", "program": "our DFT code", "known_error": "In our tests on 61 crystals, our DFT code and VASP agreed within 0.05 eV on a centre and 1 point on a share nine times in ten, but another choice of orbitals often changes a share by 10 to 60% of itself, and typically moves a centre by 0.1 eV, or by 0.3 for an early metal's d and 0.7 for a metal's p."}, "notes": ["Our DFT code projects the states on free atoms' orbitals, made orthogonal by Löwdin's method, and our own script averages over energy, so counts and shares are approximate.", "A shell's centre is the mean energy of the middle 80% of its filled states, over all its element's atoms, and its marks are the means around their 10% and 90% points. Its count includes its share of the bonds, so a formally empty shell has one too.", "Energies are from the Fermi level, and states are counted down to −12 eV, or −17 for Nb 4d, As 4s and As 4p. A shell may have gaps between its marks, so its centre is a mean and needn't be a level. Weight in a distant band can pull a mark far out, and the centre too.", "Densities of states are of both spins, and are converged to about 5%, except beside narrow peaks and in dips. Those at the Fermi level are averaged over about 0.1 eV, so beside a steep edge they take in its tail.", "The rest of the states lies in shells that aren't named, such as most elements' outer s, or in no orbital, as between the atoms. Most metals' empty p shells aren't projected on, so their neighbours' counts and shares take in part of that weight."], "values": {"filled_shells": {"Nb 4d": {"electrons_per_atom": 4.3, "centre_eV": -2.91, "lower_mark_eV": -7.2, "upper_mark_eV": -0.5}, "Rh 4d": {"electrons_per_atom": 8.3, "centre_eV": -3.45, "lower_mark_eV": -6.0, "upper_mark_eV": -1.3}, "As 4s": {"electrons_per_atom": 1.4, "centre_eV": -13.08, "lower_mark_eV": -13.6, "upper_mark_eV": -9.8}, "As 4p": {"electrons_per_atom": 3.5, "centre_eV": -5.48, "lower_mark_eV": -7.2, "upper_mark_eV": -2.3}}, "states_at_the_fermi_level_per_eV_per_atom": 0.6, "mean_states_per_eV_per_atom_in_ranges_from_the_fermi_level": {"−1.5 to 0 eV": 0.56, "−0.3 to 0 eV": 0.51, "0 to 0.3 eV": 0.77, "0 to 1.5 eV": 0.76}, "shares_at_the_fermi_level_percent": {"Nb 4d": 58, "Rh 4d": 29, "As 4p": 8, "As 4s": 1, "the rest": 3}, "states_at_the_fermi_level_per_eV_per_atom_of_its_element": {"Nb 4d": 1.05, "Rh 4d": 0.53, "As 4s": 0.019, "As 4p": 0.15}}, "structure": {"cell": {"a": 6.464, "b": 3.883, "c": 7.367}, "sites": [["Nb", "4c", 0.0306, 0.25, 0.1671], ["Rh", "4c", 0.1493, 0.25, 0.5605], ["As", "4c", 0.2653, 0.25, 0.8731]], "relaxed_in": "r²SCAN", "starting_structure": "a calculated one, made by putting other elements into a structure from the Materials Project or the Crystallography Open Database and relaxing it with the learned potential PET-OMat"}, "ground_state": {"method": "r²SCAN", "program": "our DFT code", "energy_above_hull_meV_per_atom": 19, "magnetic_order": "none"}, "notes_on_the_results": {"notes": ["Within 1.5 eV of the Fermi level the density of states, per eV and atom and averaged over about 0.1 eV, is highest (1.08) at +1.05 eV. Within 1.5 eV of the Fermi level it is lowest (0.22) at −0.65 eV."]}, "run_times": {"this_property": ["Our DFT code, r²SCAN single point with density of states (12 atoms, 270 k-points, 1,530-point k-mesh for the density of states): 32 s on 16 vCPUs (AMD EPYC)."]}}